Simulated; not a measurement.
{"formula": "ZrCr2CP", "space_group": "Cmcm", "property": "magnetic ordering temperature, exchange couplings and magnons", "method": {"name": "r²SCAN linear response, with a classical Monte Carlo", "program": "The DFT code and UppASD 6.0.2"}, "notes": ["The spins are turned slightly, with all the electrons free to relax, and the energy is mapped on E = −Σ J e·e over pairs of unit vectors, so a positive J favours parallel spins.", "The model leaves out anisotropy, which can hold a collinear order against a small gain.", "The Curie–Weiss temperature is much rougher than an ordering temperature, and can have the wrong sign where couplings compete.", "A coupling's neighbours are the number of such pairs that an atom of its first site has, on average.", "The remaining notes are on the crystal's structure and ground state.", "r²SCAN puts the magnetic metals Cr, Fe and Co too low in energy beside many of their compounds, so one that has been made can seem unstable, most of all where that element is among its competing phases.", "r²SCAN can give a metal moments that are too large, or that the real one lacks, and can choose the wrong order."], "caution": "Some of these results are doubtful; see the notes after them.", "values": {"curie_temperature_K": null, "mean_field_temperature_K": null, "curie_weiss_temperature_K": -112, "model_keeps_the_order": false, "magnon_bandwidth_meV": null, "mean_spins_with_what_they_induce_μB": {"Cr": 1.14}, "chief_couplings": [{"pair": "Cr–Cr", "distance_Å": 2.54, "neighbours": 1, "spins": "opposed", "J_meV": -48.7}, {"pair": "Cr–Cr", "distance_Å": 2.54, "neighbours": 1, "spins": "parallel", "J_meV": -1.8}, {"pair": "Cr–Cr", "distance_Å": 2.59, "neighbours": 0.5, "spins": "parallel", "J_meV": -12.9}, {"pair": "Cr–Cr", "distance_Å": 2.59, "neighbours": 0.5, "spins": "opposed", "J_meV": -7.2}, {"pair": "Cr–Cr", "distance_Å": 3.51, "neighbours": 2, "spins": "parallel", "J_meV": {"from": 6.0, "to": 24.0}}, {"pair": "Cr–Cr", "distance_Å": 3.72, "neighbours": 1, "spins": "half opposed", "J_meV": 7.6}, {"pair": "Cr–Cr", "distance_Å": 4.18, "neighbours": 1, "spins": "parallel", "J_meV": -5.6}, {"pair": "Cr–Cr", "distance_Å": 4.18, "neighbours": 1, "spins": "opposed", "J_meV": -4.0}, {"pair": "Cr–Cr", "distance_Å": 4.18, "neighbours": 2, "spins": "half opposed", "J_meV": -1.0}, {"pair": "Cr–Cr", "distance_Å": 5.54, "neighbours": 1, "spins": "parallel", "J_meV": 6.2}, {"pair": "Cr–Cr", "distance_Å": 5.54, "neighbours": 3, "spins": "parallel", "J_meV": 1.5}, {"pair": "Cr–Cr", "distance_Å": 6.85, "neighbours": 0.5, "spins": "parallel", "J_meV": 6.4}, {"pair": "Cr–Cr", "distance_Å": 6.85, "neighbours": 1.5, "spins": "parallel", "J_meV": 0.5}]}, "structure": {"cell": {"a": 3.513, "b": 10.516, "c": 6.847}, "sites": [["Zr", "4c", 0, 0.4612, 0.25], ["Cr", "8f", 0, 0.1724, 0.0609], ["C", "4a", 0, 0, 0], ["P", "4c", 0, 0.7398, 0.25]], "relaxed_in": "r²SCAN", "starting_structure": "a calculated one from the Alexandria database"}, "ground_state": {"method": "r²SCAN", "program": "dft", "energy_above_hull_meV_per_atom": 43, "magnetic_order": "ferrimagnetic"}, "notes_on_the_results": {"notes": ["In this calculation it is a metal.", "All of one atom's couplings add up to: Cr +101 meV. In such a sum each counts as positive where it favours this order. The model fades them out between 12 and 24 Å, and each sum is of the faded ones, though the chief couplings are given whole. Pairs that the crystal's symmetry relates have different couplings in this order, which no Heisenberg model on a rigid lattice would give. One cause may be that the order strains the cell, so that the pairs' lengths differ from those listed by up to 0.04 Å. The couplings are therefore averaged for all but the magnons, and then add up to: Cr +38.8 meV. In the model, parallel spins lie 36 meV per spin above this order, with the structure held.", "Cooled in UppASD, the model ends in a spiral or canted state, 25 meV per spin below this order. That gain is 56.6% of the cooled state's energy. In that state the Cr–Cr pairs at 2.54 Å that are parallel in this order have a mean cosine of −0.97, and the Cr–Cr pairs at 4.18 Å that are opposed in this order have a mean cosine of +0.97.", "In a classical Monte Carlo (UppASD) the cooled state orders at 183 K, against 345 K in mean field. Since that state isn't the collinear order that was calculated, neither of its temperatures is given as a value. Couplings from small turns may not hold so far from the calculated order, so they suggest only that turning some spins would lower it. Pairs with the small moments of Cr carry 48% of the couplings. Such moments change their size as they turn, which the model leaves out, so the temperatures are rough. In a ferrimagnet the Curie–Weiss temperature describes only the susceptibility far above the transition, and says little about the transition itself.", "The response is on a k-mesh of 750 points, with a smearing of 0.1 eV.", "A metal's distant couplings converge slowly. In our test on 142 metals of up to 16 atoms, by the force theorem, a k-mesh 1.5 times as fine, with the couplings faded out by 36 Å, changed the mean-field temperature by a median 1%. It changed those stiffnesses and magnon speeds that we would give as values by a median 3%, and one in ten by over 14%, and it reversed the order's stability against small turns in 9 of the metals.", "The remaining notes are on the crystal's structure and ground state.", "In its magnetic order, a distortion strains the crystal by up to 0.2% and shifts atoms by up to 0.05 Å, which is averaged out in the structure that is given."]}, "run_times": {"this_property": ["r²SCAN single point (10 atoms, 108 k-points, spin-polarised, light settings): 18 s on 4 vCPUs (AMD EPYC).", "r²SCAN single point with exchange couplings (10 atoms, 750 k-points, spin-polarised): 12 min on 16 vCPUs (Intel Xeon).", "UppASD, classical Heisenberg Monte Carlo temperature scan with the model's ground state and spin waves (4 spins and 3,652 couplings per cell, supercells of some thousands of spins): 7.0 min on 4 vCPUs (AMD EPYC).", "Together these used 3.7 vCPU-hours."]}}